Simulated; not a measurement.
{"formula": "CsGdHgSe3", "space_group": "Cmcm", "property": "relaxed structure and ground state", "method": {"name": "revPBE", "program": "dft", "in_general": "The crystal is relaxed with density functional theory in a plane-wave PAW code, using revPBE, a GGA functional, with spin. DFT starts from a learned potential's guess (PET-MAD or PET-OMat) where that lies near the starting structure, and from the starting structure too where the guess goes far. A few collinear magnetic orders are tried wherever a moment survives, and the relaxation keeps the starting symmetry unless such an order lowers it. All this is at 0 K, for perfectly ordered crystals, without zero-point energy, spin–orbit coupling, a Hubbard U or long-range dispersion forces."}, "values": {"volume_Å3_per_atom": 35.12, "density_g_per_cm3": 5.73, "formation_energy_eV_per_atom": -1.189, "band_gap_eV": 1.29, "least_direct_gap_eV": 1.29, "magnetic_order": "antiferromagnetic", "net_spin_moment_μB_per_formula_unit": 0.0, "largest_atomic_spin_moment_μB": 6.89}, "structure": {"cell": {"a": 4.402, "b": 16.814, "c": 11.386}, "sites": [["Cs", "4c", 0, 0.2559, 0.25], ["Gd", "4a", 0, 0, 0], ["Hg", "4c", 0, 0.5438, 0.25], ["Se", "4c", 0, 0.9413, 0.25], ["Se", "8f", 0, 0.3847, 0.5439]], "relaxed_in": "revPBE", "starting_structure": "a measured one from the Crystallography Open Database", "before_relaxation": {"space_group": "Cmcm", "cell": {"a": 4.276, "b": 15.877, "c": 11.114}, "sites": [["Cs", "4c", 0, 0.2566, 0.25], ["Gd", "4a", 0, 0, 0], ["Hg", "4c", 0, 0.546, 0.25], ["Se", "4c", 0, 0.9392, 0.25], ["Se", "8f", 0, 0.3772, 0.544]]}}, "measured": ["Measured at 153 K: a = 4.276 Å, b = 15.877 Å and c = 11.114 Å (Mitchell et al., Inorganic Chemistry, 2003; COD 4313801). The relaxed volume is 11.7% larger. In the measured cell, the relaxed fractional coordinates put every atom within 0.12 Å of its measured place."], "notes_on_the_results": {"notes": ["Relaxed CsGdHgSe₃: space group Cmcm, 12 atoms in the primitive cell, 35.12 Å³ per atom, 5.73 g/cm³", "Neighbours: Cs has 8 Se (2 at 3.82 and 6 at 3.99 Å). Gd has 6 Se (4 at 2.98 and 2 at 3.01 Å) [GdSe₆ octahedron, angles 85 to 95°]. Hg has 4 Se (2 at 2.64 and 2 at 2.80 Å) [HgSe₄ tetrahedron, angles 104 to 126°]. Se1 has 2 Hg at 2.80 Å, 2 Gd at 3.01 Å and 2 Cs at 3.82 Å. Se2 has 1 Hg at 2.64 Å, 2 Gd at 2.98 Å and 3 Cs at 3.99 Å. The shortest Gd–Hg distance is 3.67 Å.", "Formation energy: −1.189 eV per atom, from bcc Cs (space group Im-3m), ferromagnetic hcp Gd (space group P6_3/mmc), fcc Hg (space group Fm-3m; revPBE puts this form 1 meV per atom lower than α-Hg) and trigonal Se (space group P3_121).", "Magnetism: antiferromagnetic, with no net moment. Spins are opposed in all of the Gd–Gd pairs at 4.40 Å and in all at 5.69 Å. The spins form alternating (112) layers, 3.4 Å apart. The pairs that Se bridges at over 140° are Gd–Se–Gd at 5.69 Å (142°), all opposed. The moments within atomic spheres, whose radii are about 0.4 of each atom's shortest bond and so grow with it, are Gd ±6.89 μB.", "This is the lowest state found from nine collinear starts. On the structure relaxed from parallel spins, rougher runs with fewer k-points give the states these energies in meV per Gd, by the share of Gd–Gd pairs that are opposed: this order (all at 4.40 Å, all at 5.69 Å and half at 8.69 Å), −4.5; all at 4.40 Å, half at 5.69 Å and half at 8.69 Å, −3.9; all at 4.40 Å, none at 5.69 Å and half at 8.69 Å, −3.1; none at 4.40 Å, all at 5.69 Å and none at 8.69 Å, −1.6; parallel, 0. With the full k-points, and relaxed only where that promised a gain, this state lies 3.9 meV per Gd below parallel spins. Relaxing this order promised next to no gain, so its structure is the one to which the parallel start relaxed. The list leaves out further states, from −1.6 up.", "Band gap (revPBE): 1.29 eV, direct. That is in the zone of the magnetic cell, which is twice as large as the crystal's primitive cell and folds its bands."]}, "run_times": {"this_calculation": ["revPBE single point, 13 runs (spin-polarised): from 12 s (12 atoms, 20 k-points, light settings) to 53 s (24 atoms, 12 k-points, light settings) on 4 vCPUs (Intel Xeon), summing to 6.2 min.", "revPBE relaxation, 2 runs (12 atoms, 24 k-points, spin-polarised): 29 s (4 steps) and 47 s (8 steps) on 4 vCPUs (Intel Xeon).", "revPBE relaxation, 3 runs (spin-polarised, 2 steps): from 13 s (12 atoms, 120 k-points) to 24 s (24 atoms, 72 k-points) on 16 vCPUs, summing to 52 s.", "revPBE single point with band energies, 2 runs (24 atoms, 72 k-points, spin-polarised): 49 s (bands at 38 k-points) and 80 s (bands at 54 k-points) on 16 vCPUs (AMD EPYC).", "Together these used 78 vCPU-minutes."]}}